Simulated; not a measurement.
{"formula": "LuB2C", "space_group": "Pbam", "property": "Seebeck coefficient against doping and temperature", "of": {"carriers": "holes"}, "method": {"name": "Boltzmann equation at a constant relaxation time, on r²SCAN's bands with spin–orbit coupling", "program": "The DFT code and BoltzTraP2 26.3.1", "known_error": "In our tests on six undoped semimetals at 300 K, it had the wrong sign in four, and missed the measured coefficients by 9 to 177 μV/K. In later tests with the DFT code on ScAs and WSi₂, whose bands overlap by over 1 eV, it had the right signs, and missed their small coefficients by up to 7 μV/K. Our only test on a doped crystal whose bands overlap by over 0.1 eV in r²SCAN was Cu₃SbSe₄, which is really a semiconductor, and there it missed measured coefficients by up to 340 μV/K."}, "notes": ["Each mass is that of one parabolic band with as many holes and the same conductivity or Seebeck coefficient. Those are of the holes alone, and count the undoped crystal's own among them.", "The values without an axis are for grains of all orientations side by side.", "While one sign of carrier conducts, the coefficient depends on how the relaxation time changes with energy, and not on its length. The second set of values has scattering in proportion to the density of states, which in doped crystals missed measurements by more, nearly always falling short, and sometimes had the wrong sign. Among undoped semimetals it had the measured sign in CoSi, NbP, NbAs, TaAs and ScAs, but on r²SCAN's bands not in Fe₂VAl.", "Doping only moves the Fermi level in the static crystal's bands, which is crude at 10²¹ per cm³. Phonon drag and polarons are left out, and whether the crystal can be so doped or so heated isn't calculated."], "caution": "Some of these results are doubtful; see the notes after them.", "values": {"seebeck_coefficient_microvolt_per_K": null}, "structure": {"cell": {"a": 6.664, "b": 6.769, "c": 3.576}, "sites": [["Lu", "4g", 0.1889, 0.193, 0], ["B", "4h", 0.0963, 0.9071, 0.5], ["B", "4h", 0.1531, 0.4674, 0.5], ["C", "4h", 0.041, 0.6782, 0.5]], "relaxed_in": "r²SCAN", "starting_structure": "a calculated one from the Materials Project"}, "ground_state": {"method": "r²SCAN", "program": "dft", "energy_above_hull_meV_per_atom": 0, "magnetic_order": "none"}, "notes_on_the_results": {"notes": ["The interpolation misses further points by about 21 meV, which is more than our check allows. So the figures are only a guide, and aren't counted as this crystal's values.", "The undoped crystal's own electrons and holes change the coefficient by 10 μV/K or more up to 10²¹ per cm³ at 300 K, up to 10²¹ at 600 K and up to 10²¹ at 900 K, and the second set's often at heavier doping and lower temperature too. Those values hang on the overlap, and on giving electrons and holes the same relaxation time. r²SCAN can close a real gap.", "The bands have an overlap of 1.59 eV, against an overlap of 1.47 eV without spin–orbit coupling. A narrow gap or an overlap can change much with the method, and these results with it.", "Within 0.3 eV of their top, the valence bands have maxima at a point near k = (0.45, 0.37, 0) (2 valleys, 0.01 eV lower), at a point near k = (0.38, 0, 0) (2 valleys, 0.14 eV lower) and at a point near k = (0.37, 0.15, 0.16) (8 valleys, 0.15 eV lower). Here k is in the reciprocal axes of the conventional cell. Valleys with a barrier of under 15 meV between them count as one.", "BoltzTraP2 interpolated the bands from 808 k-points that symmetry leaves distinct, and misses further points in and around the overlap by about 21 meV.", "If the real crystal has a gap, even HSE06 may leave it too narrow or closed, since the structure was relaxed without one, which can move the bonds that set it.", "The undoped values hang on the overlap, and the coefficient above all on the assumption that electrons and holes have the same relaxation time.", "The highest power factor is sought among the dopings of 10¹⁷ to 10²¹ per cm³ that give the coefficient the carriers' own sign, and leave the Fermi level within 0.5 eV of the overlap. At 300 and 600 K it is still rising at one of those limits. At 300, 600 and 900 K its coefficient is under 100 μV/K in size, so the carriers' own conduction of heat would leave a poor thermoelectric."]}, "run_times": {"this_property": ["r²SCAN+SOC single point with band energies, 5 runs (16 atoms, 350 k-points): from 35 s (bands at 136 k-points) to 2.5 min (bands at 255 k-points) on 16 vCPUs, summing to 5.7 min.", "BoltzTraP2, band interpolation and Boltzmann transport (16 atoms, 10 bands, 808 irreducible k-points): 34 s on 4 vCPUs (AMD EPYC).", "BoltzTraP2, band interpolation and search for valleys (16 atoms, 10 bands, 808 irreducible k-points): 32 s on 4 vCPUs (AMD EPYC).", "Together these used 95 vCPU-minutes."]}}